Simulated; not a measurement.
{"material": "amorphous SiO₂/largely crystalline HfO₂ with an oxide layer of 75% Ca and 25% P", "family": "dipole layers between amorphous silica and largely crystalline hafnia", "design": {"dopant": "P", "codopant": "Ca", "share": 75}, "added_cations_1e14_per_cm2": {"Ca": 5.44, "P": 1.81}, "method": "Learned potentials made this structure. NEP89 quenched the two films, and PET-MAD relaxed them, and then, with every mass set to 25 u, melted the middle of the stack at 5000 K, held it at 3200 K for 4.5 ps, cooled it to 1400 K in 9 ps and then to 100 K, and relaxed it. r²SCAN at 500 eV (PAW, Γ point, dipole correction) then relaxed it for up to 12 steps, towards 0.12 eV/Å. Atoms tagged 0 stayed where the potentials put them, and those tagged 2 moved as one body. The undoped stacks' and crystalline oxides' values were calculated beforehand in the DFT code, with the same PAW files. A threshold shift is the vacuum step of a blank, which is the same stack with a layer of HfO₂, less this stack's. In trials with P alone, no chain of bonds joined the silica to the hafnia in 3 of 16 cells. The shift of such a cell is that of two separate faces with the oxide between them, and not of a bonded gate stack.", "check_against_measurements": "This method missed its check: for six elements, differences between mean shifts were 0.32 V off, where 0.25 was allowed and predicting no change gives 0.44. That supports a large change's direction, and not its size. The other quantities are unchecked. No measured shift was compared for Ca. No measured shift was compared for P.", "limits": "There is no silicon channel, gate metal or fixed charge, and the layer was put at the interface by hand. The potentials have no explicit long-range electrostatics. PET-MAD's energies favour large dipoles more than r²SCAN's do, so it probably exaggerates differences between layers. The slab's free faces can set its gap. The melt's height is fixed by an assumed volume for each oxide, which the added thickness mostly repeats.", "note": "This is one small glass. Its step scatters from glass to glass by 0.6 to 1.2 V, depending on the layer, so only the mean of many is a prediction. A state's shares are as the DFT code divides it among the atoms, and another division would give other shares.", "zero_of_the_shifts": "The blank only adds HfO₂ to HfO₂, which should shift nothing, yet its vacuum step lies 0.26 ± 0.05 V from that of the stack with no layer, for an unknown cause. So the zero of these shifts is unsure by about that much, and those from the blank were mostly more negative than the measured ones.", "threshold_shift_of_all_cells_V": {"mean": -0.69, "standard_error": 0.088, "cells": 128, "mean_from_the_stack_with_no_layer": -0.425}, "r2SCAN": {"vacuum_step_hafnia_less_silica_eV": 0.546, "slab_gap_eV": 3.63, "highest_filled_state_shares": {"O": 0.95, "Si": 0.0, "Hf": 0.05, "P": 0.0, "Ca": 0.0}, "lowest_empty_state_shares": {"O": 0.69, "Si": 0.25, "Hf": 0.0, "P": 0.0, "Ca": 0.05}, "threshold_shift_V": -2.186, "largest_force_left_eV_per_angstrom": 0.15, "dopants": {"Ca": {"effective_coordination_number": 4.5, "oxygen_bond_angstrom": 2.316, "share_of_its_oxygens_on_Si": 0.45, "share_of_its_oxygens_on_Hf": 0.5}, "P": {"effective_coordination_number": 3.94, "oxygen_bond_angstrom": 1.54, "share_of_its_oxygens_on_Si": 0.0, "share_of_its_oxygens_on_Hf": 0.62}}, "Si_O_Si_bridges": 46, "oxygens_on_one_Si": 5, "O_O_bonds": 0}, "HSE06_on_that_structure": {"vacuum_step_hafnia_less_silica_eV": 0.534, "slab_gap_eV": 4.58}, "structure_from_the_learned_potentials": {"cell_angstrom": [10.5, 10.5, 29.0], "elements": "O O Si O Si O Si O O O O Si O Si O O Si O O O O O O Si O O O O Si O O O Si Si Si O O Si O O Si O Si O O Si Si O O Si O Si Si O Si Si O O O O O O O O O O O Si O O Si Si O O Hf Hf O O O Hf Hf O O O O Hf Hf O Hf O Hf Hf O O O O O O O Hf Hf O O O O O O O O O Hf Hf O O O Hf Hf O O Hf O Hf O O O O Hf O Hf Hf O Hf Hf O O O O O Hf O Hf O O O O O O P Ca O O Ca Ca O O Ca Ca O O O P Ca O", "tags": "0000110011101101010100000011000010000101101100111010111101000110010010101112212211121221222121112122111121111221121212222122211122211222121212211111111111111111111", "positions_angstrom": [[2.664, 7.051, 7.44], [5.564, 3.476, 7.912], [6.219, 0.589, 6.942], [2.446, 10.055, 8.852], [4.474, 4.06, 11.73], [6.34, 10.089, 10.023], [6.163, 3.412, 6.411], [1.375, 8.033, 5.408], [10.291, 8.147, 11.784], [6.807, 6.598, 10.052], [6.009, 0.275, 12.5], [8.824, 4.387, 7.229], [5.112, 5.556, 11.82], [6.398, 1.873, 12.353], [7.292, 1.156, 8.054], [0.78, 5.683, 11.228], [5.41, 6.345, 5.918], [4.172, 7.015, 9.823], [6.736, 7.254, 5.608], [0.258, 9.898, 10.137], [0.376, 8.959, 7.659], [8.032, 5.595, 7.909], [9.531, 3.603, 8.47], [0.558, 3.048, 8.492], [3.46, 4.846, 8.49], [6.916, 9.828, 6.207], [5.203, 2.958, 12.675], [6.897, 2.068, 10.748], [0.179, 8.973, 6.061], [4.008, 6.889, 5.224], [3.392, 2.081, 8.512], [5.607, 4.732, 5.594], [1.321, 4.184, 11.475], [7.649, 8.38, 6.399], [3.836, 6.4, 8.367], [9.908, 4.815, 6.089], [5.872, 1.86, 5.945], [9.59, 9.826, 11.301], [5.21, 6.528, 7.516], [1.408, 7.678, 9.702], [0.079, 4.072, 14.396], [7.77, 8.082, 8.01], [5.419, 6.839, 10.855], [9.399, 6.803, 9.74], [9.162, 8.438, 5.762], [3.307, 0.58, 7.889], [7.985, 6.8, 8.963], [9.982, 0.358, 12.475], [1.355, 4.319, 15.374], [0.934, 4.253, 5.983], [2.864, 4.175, 11.945], [4.21, 3.451, 8.776], [7.306, 0.852, 9.666], [7.671, 2.213, 13.272], [1.141, 9.154, 9.055], [6.495, 9.52, 11.554], [0.987, 2.714, 5.362], [4.675, 3.442, 10.283], [1.383, 4.032, 7.513], [1.86, 5.415, 5.35], [4.829, 0.07, 7.638], [0.957, 3.224, 10.127], [8.775, 0.545, 10.227], [2.594, 0.757, 6.434], [7.766, 3.491, 6.43], [0.476, 3.591, 12.742], [0.278, 0.039, 5.554], [2.464, 6.873, 5.82], [5.576, 8.196, 11.731], [0.528, 1.597, 7.743], [0.226, 7.087, 10.631], [1.073, 1.298, 6.213], [4.903, 3.386, 20.074], [0.978, 8.668, 18.867], [9.092, 5.005, 19.489], [2.461, 8.68, 23.356], [0.99, 8.683, 21.962], [4.77, 5.252, 18.08], [8.961, 8.692, 21.755], [2.463, 1.678, 23.355], [9.385, 8.759, 19.45], [9.94, 0.049, 20.172], [9.379, 7.551, 17.604], [1.315, 10.432, 23.776], [2.472, 3.315, 19.032], [2.462, 5.176, 23.353], [10.379, 3.43, 22.24], [4.305, 1.057, 15.375], [7.716, 5.182, 23.34], [3.76, 6.929, 23.725], [5.125, 6.931, 22.25], [3.541, 5.018, 19.667], [3.759, 10.43, 23.731], [7.844, 3.428, 20.045], [7.134, 8.549, 19.229], [6.629, 7.004, 16.717], [8.962, 1.681, 21.758], [6.318, 9.757, 16.593], [0.994, 5.179, 21.957], [5.123, 10.431, 22.252], [2.93, 8.586, 19.714], [7.2, 1.648, 18.605], [5.12, 0.169, 20.124], [2.458, 0.026, 19.774], [3.707, 8.685, 21.77], [7.133, 5.716, 19.332], [9.944, 6.835, 20.079], [4.352, 8.659, 18.294], [8.565, 10.063, 17.976], [6.237, 8.682, 21.956], [5.126, 3.43, 22.249], [1.168, 3.339, 17.374], [10.276, 3.42, 20.132], [6.239, 1.679, 21.963], [8.166, 4.198, 17.573], [10.38, 6.931, 22.238], [3.593, 1.564, 19.716], [9.012, 6.934, 23.708], [6.569, 10.429, 23.774], [7.714, 8.682, 23.341], [8.965, 5.183, 21.755], [5.876, 7.057, 18.677], [1.315, 3.431, 23.776], [9.01, 10.434, 23.718], [3.711, 1.678, 21.769], [2.105, 7.111, 16.395], [8.096, 8.69, 16.53], [9.531, 5.283, 14.231], [7.717, 1.68, 23.346], [10.377, 10.434, 22.243], [3.759, 3.426, 23.725], [6.362, 10.363, 18.496], [9.142, 1.815, 19.471], [6.239, 5.182, 21.955], [6.57, 3.434, 23.771], [1.318, 6.928, 23.771], [4.627, 6.884, 20.219], [9.01, 3.432, 23.711], [0.857, 6.939, 17.823], [3.711, 5.177, 21.769], [6.532, 3.706, 18.559], [0.993, 1.682, 21.96], [6.571, 6.933, 23.769], [0.27, 4.978, 18.011], [9.827, 2.793, 15.032], [4.478, 1.221, 17.837], [3.225, 3.023, 16.541], [6.096, 6.814, 15.226], [9.233, 7.448, 13.666], [7.166, 7.62, 14.49], [4.689, 7.403, 15.14], [3.465, 5.448, 15.809], [9.191, 0.762, 14.487], [5.745, 2.911, 16.536], [10.422, 1.985, 17.877], [7.745, 3.883, 15.354], [4.108, 9.352, 16.124], [8.069, 9.136, 11.775], [6.004, 5.335, 14.917], [2.286, 6.542, 19.29], [4.445, 2.07, 16.476], [9.319, 2.31, 11.604], [9.272, 9.175, 15.098]]}, "structure_after_r2SCAN": {"cell_angstrom": [10.5, 10.5, 29.0], "elements": "O O Si O Si O Si O O O O Si O Si O O Si O O O O O O Si O O O O Si O O O Si Si Si O O Si O O Si O Si O O Si Si O O Si O Si Si O Si Si O O O O O O O O O O O Si O O Si Si O O Hf Hf O O O Hf Hf O O O O Hf Hf O Hf O Hf Hf O O O O O O O Hf Hf O O O O O O O O O Hf Hf O O O Hf Hf O O Hf O Hf O O O O Hf O Hf Hf O Hf Hf O O O O O Hf O Hf O O O O O O P Ca O O Ca Ca O O Ca Ca O O O P Ca O", "tags": "0000110011101101010100000011000010000101101100111010111101000110010010101112212211121221222121112122111121111221121212222122211122211222121212211111111111111111111", "positions_angstrom": [[2.664, 7.051, 7.44], [5.564, 3.476, 7.912], [6.219, 0.589, 6.942], [2.446, 10.055, 8.852], [4.417, 4.027, 11.758], [6.337, 10.042, 9.924], [6.163, 3.412, 6.411], [1.375, 8.033, 5.408], [10.266, 8.097, 11.79], [6.792, 6.568, 10.035], [5.918, 0.176, 12.394], [8.824, 4.387, 7.229], [5.116, 5.498, 11.753], [6.273, 1.767, 12.284], [7.292, 1.156, 8.054], [0.782, 5.665, 11.158], [5.41, 6.345, 5.918], [4.138, 7.014, 9.812], [6.736, 7.254, 5.608], [0.217, 9.887, 10.168], [0.376, 8.959, 7.659], [8.032, 5.595, 7.909], [9.531, 3.603, 8.47], [0.558, 3.048, 8.492], [3.46, 4.846, 8.49], [6.916, 9.828, 6.207], [5.087, 2.84, 12.629], [6.78, 2.025, 10.702], [0.179, 8.973, 6.061], [4.008, 6.889, 5.224], [3.392, 2.081, 8.512], [5.607, 4.732, 5.594], [1.303, 4.17, 11.427], [7.649, 8.38, 6.399], [3.836, 6.4, 8.367], [9.908, 4.815, 6.089], [5.872, 1.86, 5.945], [9.556, 9.746, 11.36], [5.21, 6.528, 7.516], [1.391, 7.695, 9.691], [-0.269, 4.068, 14.157], [7.77, 8.082, 8.01], [5.389, 6.799, 10.825], [9.384, 6.8, 9.74], [9.162, 8.438, 5.762], [3.307, 0.58, 7.889], [7.977, 6.798, 8.962], [9.865, 0.181, 12.626], [0.768, 4.575, 15.259], [0.934, 4.253, 5.983], [2.814, 4.188, 12.003], [4.21, 3.451, 8.776], [7.296, 0.836, 9.666], [7.496, 2.089, 13.261], [1.118, 9.18, 9.073], [6.443, 9.462, 11.45], [0.987, 2.714, 5.362], [4.59, 3.43, 10.295], [1.383, 4.032, 7.513], [1.86, 5.415, 5.35], [4.829, 0.07, 7.638], [1.022, 3.21, 10.086], [8.733, 0.543, 10.313], [2.594, 0.757, 6.434], [7.766, 3.491, 6.43], [0.4, 3.591, 12.651], [0.278, 0.039, 5.554], [2.464, 6.873, 5.82], [5.511, 8.167, 11.659], [0.528, 1.597, 7.743], [0.224, 7.079, 10.617], [1.073, 1.298, 6.213], [3.99, 2.84, 19.448], [0.087, 8.073, 18.274], [8.182, 4.464, 18.907], [1.519, 8.121, 22.747], [0.049, 8.124, 21.354], [3.897, 4.764, 17.494], [8.019, 8.132, 21.146], [1.521, 1.12, 22.746], [8.523, 8.206, 18.836], [9.035, -0.5, 19.564], [8.561, 7.101, 16.913], [0.373, 9.873, 23.168], [1.554, 2.801, 18.495], [1.52, 4.618, 22.744], [9.437, 2.871, 21.631], [3.33, 0.533, 14.744], [6.774, 4.623, 22.731], [2.818, 6.37, 23.117], [4.183, 6.372, 21.641], [2.65, 4.481, 19.078], [2.817, 9.871, 23.122], [6.921, 2.859, 19.434], [6.298, 8.053, 18.569], [5.741, 6.582, 16.171], [8.02, 1.122, 21.149], [5.411, 9.266, 15.988], [0.052, 4.62, 21.348], [4.181, 9.872, 21.644], [2.054, 8.033, 19.085], [6.208, 1.119, 17.978], [4.172, -0.363, 19.528], [1.53, -0.553, 19.177], [2.766, 8.126, 21.161], [6.241, 5.178, 18.742], [8.989, 6.303, 19.497], [3.544, 8.165, 17.73], [7.709, 9.654, 17.373], [5.295, 8.123, 21.348], [4.184, 2.871, 21.641], [0.21, 2.88, 16.892], [9.365, 2.818, 19.462], [5.297, 1.12, 21.354], [7.267, 3.648, 16.99], [9.438, 6.372, 21.63], [2.631, 1.003, 19.119], [8.07, 6.375, 23.099], [5.627, 9.87, 23.166], [6.772, 8.123, 22.733], [8.023, 4.624, 21.146], [5.017, 6.546, 18.129], [0.373, 2.872, 23.168], [8.068, 9.875, 23.109], [2.769, 1.119, 21.16], [1.46, 7.112, 15.85], [7.222, 8.302, 15.952], [9.013, 5.042, 13.785], [6.775, 1.121, 22.737], [9.435, 9.875, 21.634], [2.817, 2.867, 23.117], [5.376, 9.827, 17.887], [8.176, 1.232, 18.848], [5.297, 4.623, 21.347], [5.628, 2.875, 23.162], [0.376, 6.369, 23.162], [3.699, 6.349, 19.612], [8.068, 2.873, 23.102], [0.06, 6.474, 17.048], [2.769, 4.618, 21.161], [5.594, 3.152, 17.957], [0.051, 1.123, 21.352], [5.629, 6.374, 23.161], [-0.708, 4.546, 17.44], [9.7, 2.689, 14.825], [3.44, 0.594, 17.219], [2.062, 2.33, 15.942], [5.374, 6.371, 14.652], [8.705, 7.256, 13.242], [6.6, 7.022, 14.007], [4.021, 7.004, 14.373], [2.881, 5.158, 15.416], [9.088, 0.49, 14.925], [4.58, 2.445, 16.039], [9.48, 1.392, 17.178], [7.24, 3.773, 14.83], [3.143, 8.804, 15.502], [8.008, 8.995, 11.618], [5.232, 4.871, 14.447], [1.434, 5.969, 18.508], [3.377, 1.499, 15.89], [9.267, 2.13, 11.882], [8.453, 8.936, 14.622]]}, "run_times": ["melt and quench of 2 cells with the learned potential PET-MAD, 64 runs (163 atoms): 2,156 to 5,299 s each on 4 vCPUs (AMD EPYC, Intel Xeon).", "r²SCAN relaxation, 128 runs (163 atoms): 114 to 1,486 s each on 16 vCPUs (AMD EPYC, Intel Xeon).", "HSE06 single point, 4 runs (163 atoms): 415 to 686 s each on 16 vCPUs (AMD EPYC, Intel Xeon)."]}